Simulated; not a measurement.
{"formula": "BeO", "space_group": "P6_3mc", "property": "doping limits", "method": {"name": "r²SCAN supercells of the charged native defects, at one k-point, corrected for their size, and set against HSE06's band edges, with the energies of some that come near setting a limit from a larger supercell of 224 atoms", "program": "VASP 6.6.1, with our DFT code for the band edges and the permittivity, and pydefect 0.10.1 for the correction", "known_error": "Where two crystals' limits differed by 0.75 eV or more, the one with the lower value had reached the higher measured carrier density in 26 of 26 p-type pairs, mostly against three oxides, and 36 of 47 n-type ones, and in wide gaps the limits can be too hopeful by 0.7 eV or more."}, "notes": ["The limits are from vacancies of Be and O; interstitial Be and O; the antisites O on Be and Be on O. Net charges are in brackets, with any spin. With its electrons paired, each is taken at its usual charges, or, if it has none, at growing charges of both signs, up to one that is too great for it, and beyond 4 only as far as its ions' full charges lead. Unpaired electrons are tried where one of those states has a level for them. A listed state needn't be the defect's stable one anywhere in the gap, and at a high charge may include carriers that the host traps beside it. The supercell has 104 atoms, and its images lie 9.7 Å apart. There, at one mean-value k-point, away from Γ, VASP relaxed 37 defect structures with PBEsol, and then, with r²SCAN, each defect's best at each charge that it held. A relaxation stops, often at its first step in the second functional, once it is predicted to gain under 4 meV more in the first or 8 meV in the second, and that gain is counted. One that runs out of steps may have up to 50 meV left. The size correction (after Kumagai and Oba) uses a static permittivity of 6.7 to 7.5 by axis.", "A limit is the Fermi level at which the first of these native defects costs nothing, and says nothing of whether a dopant dissolves or is shallow.", "The remaining notes are on the crystal's structure and ground state.", "The gap in r²SCAN is typically 20 to 30% too narrow, by our tests."], "caution": "Some of these results are doubtful; see the notes after them.", "structure": {"cell": {"a": 2.691, "c": 4.37}, "sites": [["Be", "2b", "1/3", "2/3", 0], ["O", "2b", "1/3", "2/3", 0.3777]], "relaxed_in": "r²SCAN", "starting_structure": "a measured one from the Crystallography Open Database"}, "values": {"host_band_gap_eV": 9.57, "p_type_limit_above_valence_band_eV": 0.71, "n_type_limit_below_conduction_band_eV": 2.47, "growth_for_these_limits": "the best for each doping", "are_only_lower_bounds": true}, "ground_state": {"method": "r²SCAN", "program": "our DFT code", "energy_above_hull_meV_per_atom": 0, "magnetic_order": "none"}, "notes_on_the_results": {"notes": ["Aligned by the mean electrostatic potential, HSE06's valence-band top lies 0.88 eV below r²SCAN's, and its conduction-band bottom 0.12 eV above r²SCAN's, whose gap is 8.58 eV with the supercell's settings. The chemical potentials are bounded by the crystal's competing phases, calculated in our DFT code with r²SCAN at 0 K, and by O₂ at 1000 K and 1 bar, with free energies from CODATA and the NIST-JANAF tables. Any lower form of its own formula is ignored.", "With r²SCAN, VASP also relaxed the defects that come within 0.2 eV of setting a limit in a larger supercell, of 224 atoms whose images lie 12.5 Å apart, and corrected them likewise. That changed their energies by −0.14 eV for the O vacancy (2+) and −0.13 eV for the Be vacancy (2−). The results include those changes, while the structures and the other defects' energies are the first cell's. The first cell alone gave a p-type limit of 0.64 eV and an n-type limit of 2.41 eV. In our tests, doubling the cell once more moved such defects' pinning levels by 0.03 eV on average, either way, and by 0.16 at most.", "p-type limit: 0.71 eV, counted from the valence-band top into the gap. With the Fermi level there, the O vacancy (2+) costs nothing. This is in the growth that favours p-type doping most, with chemical potentials, counted from the elements at 0 K, of −4.86 eV for Be and −1.10 eV for O, in equilibrium with O₂ gas at 1000 K and 1 bar.", "In that growth, with the Fermi level at the valence-band top, the formation energies, in the order in which the donors would pin it, are −1.42 eV for the O vacancy (2+), 0.02 eV for interstitial Be (2+), 1.38 eV for Be on O (4+), 3.64 eV for Be on O (3+, spin 1/2), 4.77 eV for O on Be (2+), 2.69 eV for the O vacancy (+, spin 1/2), 6.27 eV for Be on O (2+), 5.19 eV for O on Be (+, spin 1/2), 6.44 eV for interstitial Be (+, spin 1/2) and 11.92 eV for Be on O (+, spin 1/2). Around the O vacancy (2+), its 4 nearest Be (at first 1.64 Å away) move about 0.45 Å outwards.", "n-type limit: 2.47 eV, counted from the conduction-band bottom into the gap. With the Fermi level there, the Be vacancy (2−) costs nothing. This is in the growth that favours n-type doping most, with chemical potentials, counted from the elements at 0 K, of 0.00 eV for Be and −5.96 eV for O, in equilibrium with elemental Be.", "In that growth, with the Fermi level at the conduction-band bottom, the formation energies, in the order in which the acceptors would pin it, are −4.95 eV for the Be vacancy (2−), −1.70 eV for O on Be (4−), 1.65 eV for O on Be (3−, spin 1/2), 2.55 eV for Be on O (4−), 2.77 eV for Be on O (3−, spin 1/2), 2.16 eV for interstitial O (2−), 1.93 eV for the Be vacancy (−, spin 1/2), 3.97 eV for Be on O (2−), 4.94 eV for O on Be (2−), 5.80 eV for Be on O (−, spin 1/2), 6.49 eV for interstitial O (−, spin 1/2) and 10.21 eV for O on Be (−, spin 1/2). Around the Be vacancy (2−), its 4 nearest O (at first 1.64 Å away) move about 0.15 Å outwards.", "HSE06 often falls short in a gap this wide. DD-RSH-CAM, a hybrid whose exact exchange follows the crystal's screening in r²SCAN, puts the band edges 11.7 eV apart, by our DFT code and without spin–orbit coupling. In oxides that is often 0.5 eV or more too wide. With its edges in place of HSE06's, the same defects would give a p-type limit of 2.22 eV and an n-type limit of 3.10 eV. That can't be trusted across so large a difference, but the limits from HSE06 are probably too hopeful.", "O on Be (4+) and O on Be (3+) are left out, since each doesn't hold that charge here, and takes electrons from the valence band or from distant atoms. Whether a defect holds a charge was tested only in PBEsol or r²SCAN, so a state that is left out might be held with the Fermi level between r²SCAN's band edge and HSE06's. The p-type limit lies beyond r²SCAN's own band edge, so such a state could pin the Fermi level sooner."]}, "run_times": {"this_property": ["Our DFT code, r²SCAN single point (4 atoms, 486 k-points): 7 s on 4 vCPUs (Intel Xeon Platinum 8259CL).", "Our DFT code, HSE06 single point (4 atoms, 245 k-points): 2 s on 16 vCPUs (AMD EPYC).", "Our DFT code, r²SCAN single point with band energies (4 atoms, 847 k-points, bands at 4 k-points): 4 s on 4 vCPUs (AMD EPYC).", "Our DFT code, r²SCAN DFPT Γ-point phonons, permittivity and Born charges with their ground state (4 atoms, 486 k-points, 486-point k-mesh for the density and further k-points of its own for the field's response): 9 s on 4 vCPUs (AMD EPYC).", "pydefect, finite-size charge corrections, 61 runs: 2 to 3 s each on 4 vCPUs, summing to 2.6 min.", "Our DFT code, r²SCAN DFPT permittivity and Born charges with their ground state (4 atoms, 486 k-points, 486-point k-mesh for the density and further k-points of its own for the field's response): 7 s on 4 vCPUs (Intel Xeon Platinum 8259CL).", "Our DFT code, RPA@r²SCAN dielectric matrix at one q-point with its ground state (4 atoms, 18 k-points, 246 empty bands, 150 eV screening cutoff): 2 s on 4 vCPUs (Intel Xeon).", "Our DFT code, DD-RSH-CAM single point (4 atoms, 245 k-points): 3 s on 16 vCPUs (Intel Xeon).", "Its runs, timed or not, include those on the perfect crystal, and any on an element, but not those behind its hull of competing phases."]}}